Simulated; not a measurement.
{"formula": "MgCo2SbO6", "space_group": "R3", "property": "effective masses", "method": {"name": "r²SCAN+U without spin–orbit coupling or phonons, as the bare bands' conductivity masses, averaged over each edge's carriers at 300 K", "program": "The DFT code and BoltzTraP2 26.3.1"}, "notes": ["A carrier's mass is the harmonic mean over directions.", "The distance to the next band is the least at one k-point, among the states within 0.1 eV of the edge.", "A density-of-states mass is that of one band with both spins which would hold as many carriers.", "The moments are held in their order, which a real crystal may have lost at 300 K. Another order, even of nearly the same energy, can halve or double a heavy mass.", "These masses can depend strongly on the U, and with the same U two codes differed by a quarter in one of our tests. Real carriers in such a crystal may hop as small polarons, which are left out.", "Coordinates of k are in the reciprocal axes of the conventional cell.", "The remaining notes are on the crystal's structure and ground state.", "In our tests on oxides, the gap in r²SCAN with a U missed measured ones by 0.5 eV on average, and was about as often too wide as too narrow.", "r²SCAN+U can choose the wrong magnetic order, or give one to a crystal that really has none."], "caution": "Some of these results are doubtful; see the notes after them.", "structure": {"cell": {"a": 5.066, "c": 13.924}, "sites": [["Mg", "3a", 0, 0, 0], ["Co", "3a", 0, 0, 0.2], ["Co", "3a", 0, 0, 0.7202], ["Sb", "3a", 0, 0, 0.5146], ["O", "9b", 0.0148, 0.305, 0.1126], ["O", "9b", 0.0342, 0.6883, 0.2702]], "relaxed_in": "r²SCAN+U (U = 2.3 eV on Co)", "starting_structure": "a calculated one from the Alexandria database"}, "values": {"electron_mass_mₑ": 3.4, "electron_masses_by_direction_mₑ": {"in the ab plane": 3.8, "along c": 2.8}, "electron_density_of_states_mass_mₑ": 6.4, "effective_density_of_conduction_states_at_300_K_per_cm3": 4.1e+20, "conduction_bottom_at": "near k = (0.11, 0.33, 0.94)", "distance_to_the_next_conduction_band_of_its_spin_eV": 0.24, "distance_to_the_conduction_bottom_of_the_other_spin_eV": 0.11, "hole_mass_mₑ": 3.5, "hole_masses_by_direction_mₑ": {"in the ab plane": 3.8, "along c": 2.9}, "hole_density_of_states_mass_mₑ": 6.7, "effective_density_of_valence_states_at_300_K_per_cm3": 4.3e+20, "valence_top_at": "zone-boundary point k = (0.5, 0, 0.5)", "distance_to_the_next_valence_band_of_its_spin_eV": 0.18, "distance_to_the_valence_top_of_the_other_spin_eV": 0.13}, "ground_state": {"method": "r²SCAN+U", "program": "dft", "energy_above_hull_meV_per_atom": 33, "magnetic_order": "ferromagnetic"}, "notes_on_the_results": {"notes": ["HSE06 puts the valence top near k = (0.25, 0, 1), so the holes' masses may differ from these."], "on_the_method": {"known_error": "We have no test on magnets or on bands as narrow as its electrons' and holes', whose masses depend strongly on the functional and the U, and whose real carriers often hop as small polarons."}}, "run_times": {"this_property": ["r²SCAN+U single point with band energies, 6 runs (10 atoms, 8×8×8 k-mesh, spin-polarised): from 16 s (bands at 1 k-point) to 30 s (bands at 320 k-points) on 16 vCPUs (AMD EPYC), summing to 2.4 min.", "BoltzTraP2, band interpolation and Boltzmann transport (10 atoms, 8 bands, 592 irreducible k-points): 22 s on 4 vCPUs (AMD EPYC).", "Together these used 40 vCPU-minutes."]}}